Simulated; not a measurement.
{"formula": "TiV2Ni", "space_group": "P4mm", "property": "Bader charges", "method": {"name": "r²SCAN, with Bader's analysis of the density", "program": "our DFT code", "known_error": "In our tests on over 100 crystals, our DFT code's and VASP's mean charges of an element differed by 0.01 e in the median, and by about 0.3 e at most, in perchlorates, where our DFT code's match a calculation with all the electrons."}, "notes": ["Sites are numbered by element in the order of the structure's list, and are given only where an element's atoms differ by 0.05 e or more.", "A Bader charge is not an oxidation state: in a salt it's usually smaller, and in an alloy it also counts how the atoms share the space.", "Our own script averages the atoms' charges, and gives any maximum of the density on a bond between two like atoms of a non-metal or metalloid to those atoms.", "Electrons between the atoms, as in an electride, count as an atom's unless the density has a maximum there.", "The remaining notes are on the crystal's structure and ground state.", "r²SCAN can give a metal moments that are too large, or that the real one lacks, and can choose the wrong order."], "values": {"mean_charges_e": {"Ti": 1.03, "V": 0.1, "Ni": -1.23}, "charges_of_unlike_sites_e": {"V1": 0.37, "V2": -0.17}, "mean_basin_volumes_Å3": {"Ti": 10.9, "V": 13.2, "Ni": 16.4}}, "structure": {"cell": {"a": 3.013, "c": 5.915}, "sites": [["Ti", "1a", 0, 0, 0], ["V", "1a", 0, 0, 0.5016], ["V", "1b", 0.5, 0.5, 0.2691], ["Ni", "1b", 0.5, 0.5, 0.7504]], "relaxed_in": "r²SCAN", "starting_structure": "a calculated one from the Alexandria database"}, "ground_state": {"method": "r²SCAN", "program": "our DFT code", "energy_above_hull_meV_per_atom": 75, "magnetic_order": "antiferromagnetic"}, "run_times": {"this_property": ["Our DFT code, r²SCAN single point with Bader charges (8 atoms, 2,048 k-points, spin-polarised): 39 s on 16 vCPUs (AMD EPYC)."]}}